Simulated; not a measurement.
{"conductor": "WC (WC type)", "boundary": "Σ7 (41-50) twin boundary", "disorientation_deg": 21.8, "series": ["The resistance of grain boundaries in WC (WC type): twins by 180° on planes through [0001]", "The resistance of grain boundaries in WC (WC type): twins by 180° about the boundary's normal", "The resistance of the Σ7 (41-50) twin boundary in WC type conductors"], "method": "Landauer transmission at zero bias between two semi-infinite perfect crystals, from plane-wave PAW DFT in our DFT code, in r²SCAN, PBEsol, LAK (the meta-GGA of Lebeda, Aschebrock and Kümmel) and PBEsol+SOC (with spin–orbit coupling), all on one structure. The junction's potential comes from a slab of 268 atoms, with about 25 Å or more of each crystal, k-points that span 57 Å or more, Fermi–Dirac occupations at 300 K and no search for lower electronic states. Each crystal's potential comes from a bulk run of its own. The plane waves fade out smoothly around 390 eV in r²SCAN, 390 eV in PBEsol, 570 eV in LAK and 390 eV in PBEsol+SOC. The conductance per area, G, is averaged over the electrons' energies at 300 K, with the atoms at rest, and is summed over 645 inequivalent k-points in r²SCAN, which the program refined. With G₁ and G₂ the perfect crystals' ballistic conductances, the specific resistance is 1/G − (1/G₁ + 1/G₂)/2, a formula that takes the arriving electrons' directions to be randomised. 1 fΩ m² is 10⁻¹⁵ Ω m². In r²SCAN, PBEsol, LAK and PBEsol+SOC we left out the program's second self-consistent run, at 300 K and on refined k-points.", "structure_found_by": "The clean boundary is flat, ordered and at 0 K. 4,426 trials on interatomic potentials, ranked by the learned potential PET-MAD, proposed its forms, at the crystal's own composition. r²SCAN relaxed the best in a periodic bicrystal, whose boundaries are about 12 Å apart, and this is the lowest that ended soundly, or the simplest that ties with it. It was then set between two perfect crystals at r²SCAN's lattice, which were held at the offset of that bicrystal's grains, and r²SCAN relaxed the 24 Å between them again, in a slab with about 7 Å or more of each.", "tests": "On 15 ordered grain boundaries in 11 conductors, 25 Å of each crystal in the slab changed the resistance by at most 0.5%. Relaxing a region about 10 Å thicker around each of those boundaries changed its resistance by at most 2%. As a second code, SIESTA with TBtrans repeated 200 of our smaller ordered boundaries in PBEsol, on the same structures and by the same formula. Of those, 95 had a guest, and 183 were drawn at random. It gave no result on 2 more. Our DFT code's whole resistance differed from SIESTA's by a median 1.3%, and by at most 20%.", "lab_check": "We found no usable measurement of the resistance of a boundary or fault in such a compound. On elemental metals' clean boundaries this method missed its lab check, as in earlier studies, since real polycrystals resisted up to several times as much.", "results": {"r²SCAN": {"specific_resistance_fOhm_m2": 7.63, "conductance_per_fOhm_m2": 0.08814, "perfect_crystal's_ballistic_conductance_per_fOhm_m2": 0.269, "percent_of_channels_reflected": 67.2, "program's_estimate_of_the_k_sum's_error_in_the_conductance_percent": 0.8}, "PBEsol": {"specific_resistance_fOhm_m2": 6.46, "conductance_per_fOhm_m2": 0.1022, "perfect_crystal's_ballistic_conductance_per_fOhm_m2": 0.3, "percent_of_channels_reflected": 66.0, "program's_estimate_of_the_k_sum's_error_in_the_conductance_percent": 0.8}, "LAK": {"specific_resistance_fOhm_m2": 11.8, "conductance_per_fOhm_m2": 0.05956, "perfect_crystal's_ballistic_conductance_per_fOhm_m2": 0.202, "percent_of_channels_reflected": 70.6, "program's_estimate_of_the_k_sum's_error_in_the_conductance_percent": 0.8}, "PBEsol+SOC": {"specific_resistance_fOhm_m2": 7.55, "conductance_per_fOhm_m2": 0.08912, "perfect_crystal's_ballistic_conductance_per_fOhm_m2": 0.272, "percent_of_channels_reflected": 67.3, "program's_estimate_of_the_k_sum's_error_in_the_conductance_percent": 0.8}}, "range_across_methods_as_percent_of_their_mean": 64.4, "resistivity_that_one_such_boundary_across_a_line_every_10_nm_would_add_uOhm_cm": {"r²SCAN": 76.3, "PBEsol": 64.6, "LAK": 118, "PBEsol+SOC": 75.5}, "copper_calculated_likewise": {"boundary": "Σ5 (210)[001] symmetric tilt boundary", "specific_resistance_fOhm_m2": {"r²SCAN": 0.142, "PBEsol": 0.14, "LAK": 0.146}, "this_boundary's_over_that": {"r²SCAN": 54, "PBEsol": 46, "LAK": 81}}, "the_boundary": {"about": "In r²SCAN, for the clean boundary in the periodic bicrystal. A bond joins unlike atoms within 2.75 Å. An atom is disturbed if its neighbours lie, as a root mean square, over a tenth of the shortest bond from their places in either grain.", "lattice_constants_A": [2.913, 2.913, 2.836], "energy_J_m2": 3.262, "excess_volume_A3_per_A2": 0.19, "repeat's_area_A2": 37.8, "the_boundary's_plane_is": "no mirror or glide plane", "disturbed_atoms_per_nm2": 47.6, "net_bonds_missing_per_nm2": 10.6, "shortest_distances_A": {"bicrystal": {"C–C": 1.47, "C–W": 2.13, "W–W": 2.41}, "bulk": {"C–C": 2.84, "C–W": 2.2, "W–W": 2.84}}}, "its_electrons": {"method": "r²SCAN", "percent_reflected_at_0.15_eV_below_the_Fermi_level_at_it_and_0.15_eV_above": [60, 67, 79], "least_and_most_Bader_charge_e": {"between_the_crystals": {"C": [-1.52, -0.98], "W": [0.98, 1.57]}, "in_the_lower_crystal": {"C": -1.49, "W": 1.49}}}, "structure": {"repeat_in_the_plane_A": [[2.8357, 0.0, 0.0], [0.0, 13.3475, 0.0]], "lower_crystal": {"fills_the_heights_below_A": -0.105, "vectors_A": [[2.8357, 0.0, 0.0], [0.0, 13.3475, 0.0], [0.0, -2.8602, 0.5504]], "atoms_A": [["W", 0.0, 14.228, 5.124], ["C", 1.418, 12.957, 6.225]]}, "atoms_between_A": [["C", 1.418, 4.376, 0.174], ["W", 0.0, 13.278, 0.164], ["C", 1.418, 1.521, 0.718], ["W", 0.0, 10.412, 0.716], ["C", 1.418, 12.004, 1.26], ["W", 0.0, 7.546, 1.275], ["C", 1.418, 9.137, 1.816], ["W", 0.0, 4.694, 1.831], ["C", 1.418, 6.278, 2.387], ["W", 0.0, 1.846, 2.369], ["C", 1.418, 3.431, 2.94], ["W", 0.0, 12.327, 2.903], ["C", 1.418, 0.575, 3.455], ["W", 0.0, 9.45, 3.46], ["C", 1.418, 11.045, 3.99], ["W", 0.0, 6.586, 4.048], ["C", 1.418, 8.175, 4.572], ["W", 0.0, 3.751, 4.606], ["C", 1.418, 5.328, 5.184], ["W", 0.0, 0.906, 5.099], ["C", 1.418, 2.489, 5.703], ["W", 0.0, 11.369, 5.625], ["C", 1.418, 12.969, 6.157], ["W", 0.0, 8.488, 6.212], ["C", 1.418, 10.079, 6.711], ["W", 0.0, 5.634, 6.862], ["W", 0.0, 2.806, 7.376], ["C", 1.418, 7.235, 7.358], ["W", 0.0, 13.302, 7.785], ["C", 1.418, 4.377, 8.03], ["W", 0.0, 10.397, 8.338], ["C", 1.418, 1.535, 8.429], ["C", 1.418, 11.99, 8.785], ["W", 0.0, 7.583, 8.988], ["C", 1.418, 9.191, 9.531], ["W", 0.0, 4.653, 9.739], ["W", 0.0, 1.813, 10.12], ["C", 1.418, 6.291, 10.151], ["W", 0.0, 12.276, 10.366], ["C", 1.418, 3.296, 10.939], ["C", 1.418, 0.436, 11.002], ["W", 0.0, 9.633, 11.213], ["C", 1.418, 11.213, 11.681], ["W", 0.0, 6.874, 11.662], ["C", 1.418, 8.441, 12.326], ["W", 0.0, 0.241, 12.63], ["W", 0.0, 3.078, 12.818], ["C", 1.418, 11.919, 12.971], ["C", 1.418, 1.552, 13.571], ["W", 0.0, 5.743, 13.796], ["W", 0.0, 8.559, 14.057], ["C", 1.418, 4.188, 14.098], ["W", 0.0, 11.503, 14.577], ["C", 1.418, 7.042, 14.787], ["C", 1.418, 9.905, 15.107], ["W", 0.0, 1.097, 15.229], ["C", 1.418, 12.794, 15.713], ["W", 0.0, 3.866, 15.806], ["C", 1.418, 2.314, 16.348], ["W", 0.0, 6.755, 16.411], ["W", 0.0, 9.6, 16.821], ["C", 1.418, 5.142, 16.926], ["W", 0.0, 12.47, 17.371], ["C", 1.418, 8.04, 17.45], ["W", 0.0, 1.975, 17.993], ["C", 1.418, 10.874, 17.925], ["C", 1.418, 0.382, 18.51], ["W", 0.0, 4.833, 18.561], ["C", 1.418, 3.238, 19.097], ["W", 0.0, 7.712, 19.098], ["C", 1.418, 6.116, 19.65], ["W", 0.0, 10.564, 19.598], ["C", 1.418, 8.985, 20.177], ["W", 0.0, 0.063, 20.166], ["C", 1.418, 11.826, 20.71], ["W", 0.0, 2.925, 20.743], ["C", 1.418, 1.332, 21.279], ["W", 0.0, 5.794, 21.293], ["C", 1.418, 4.2, 21.84], ["W", 0.0, 8.661, 21.831], ["C", 1.418, 7.071, 22.386], ["W", 0.0, 11.512, 22.372], ["C", 1.418, 9.928, 22.929], ["W", 0.0, 1.018, 22.93], ["C", 1.418, 12.779, 23.477], ["W", 0.0, 3.882, 23.488], ["C", 1.418, 2.292, 24.033], ["W", 0.0, 6.748, 24.034]], "upper_crystal": {"fills_the_heights_above_A": 24.307, "vectors_A": [[-2.8357, 0.0, 0.0], [0.0, -13.3475, 0.0], [0.0, 2.8602, 0.5504]], "atoms_A": [["W", 2.836, -0.88, 17.426], ["C", 1.418, 0.391, 18.527]]}}, "run_times": ["r²SCAN relaxation between two leads, in our DFT code (140 atoms): 144 s on 32 vCPUs (AMD EPYC 9755).", "r²SCAN transmission in our DFT code (268 atoms): 2,767 s on 32 vCPUs (AMD EPYC).", "PBEsol transmission in our DFT code (268 atoms): 242 s on one H100.", "LAK transmission in our DFT code (268 atoms): 260 s on one H100.", "PBEsol+SOC transmission in our DFT code (268 atoms): 1,314 s on one H100."]}